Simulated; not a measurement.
{"formula": "KPu2Cl6", "space_group": "P-31m", "property": "band gap", "method": {"name": "HSE06, without phonons or spin–orbit coupling", "program": "dft", "known_error": "We have no test on such magnets, and in our tests on four magnetic dioxides of actinides HSE06 missed the measured gap by 0.3 eV on average."}, "notes": ["The least direct gap is taken within one spin.", "HSE06 with spin–orbit coupling isn't set up here for magnets.", "Spin–orbit coupling, which is left out, splits a partly filled f shell, and may change this gap markedly.", "The remaining notes are on the crystal's structure and ground state.", "A partly filled 5f shell has several states in r²SCAN, and a calculation can end in one that is up to 0.1 eV per atom above the lowest, with another gap and another ranking of the magnetic orders. In our tests, r²SCAN's volumes for metals with moments on plutonium ran from 6% too small to 10% too large. In our tests, r²SCAN put plutonium's dihalides, Pu₂Cl₅ and Pu₂Br₅ 50 to 150 meV per atom below mixtures of the metal and the trihalide. That is doubtful, since a study of the phase diagram of Pu and PuCl₃ found no lower chloride (Los Alamos report LADC-5728).", "The ground state's moments on plutonium are the spins alone, without the orbital moments that spin–orbit coupling brings. The real moments on plutonium, and their order, may be quite different, and in many such metals they vanish.", "DFT can miss strong correlation in the 5f bands of plutonium, so the real states at the Fermi level may be quite different.", "Without a U, r²SCAN+rVV10 can turn an insulating oxide or halide with moments into a metal.", "r²SCAN+rVV10 can give a metal moments that are too large, or that the real one lacks, and can choose the wrong order."], "caution": "The crystal's structure or ground state is in some doubt; see the notes after the results.", "structure": {"cell": {"a": 7.344, "c": 6.215}, "sites": [["K", "1a", 0, 0, 0], ["Pu", "2d", "1/3", "2/3", 0.5], ["Cl", "6k", 0.3604, 0, 0.2591]], "relaxed_in": "r²SCAN+rVV10", "starting_structure": "a calculated one from the Alexandria database"}, "values": {"band_gap_eV": 0.22, "gap_type": "indirect", "valence_top_at": "L", "conduction_bottom_at": "M", "least_direct_gap_eV": 0.26, "least_direct_gap_at": "L", "band_gap_with_spin_orbit_eV": null}, "ground_state": {"method": "r²SCAN+rVV10", "program": "dft", "energy_above_hull_meV_per_atom": 60, "band_gap_eV": 0.0, "band_gap_with_spin_orbit_eV": 0.0, "magnetic_order": "ferromagnetic", "kind_of_order_is_decided_in_this_method": false}, "notes_on_the_results": {"notes": ["Both edges belong to the majority spin.", "The remaining notes are on the crystal's structure and ground state.", "The magnetic order is undecided, since the lowest states are too close to rank with confidence.", "A distortion to a lower symmetry strains the crystal by up to 0.5% and shifts atoms by up to 0.04 Å, which is averaged out in the structure that is given."]}, "run_times": {"this_property": ["HSE06 single point with band energies, with its SCF unconverged, 2 runs (9 atoms, 64 k-points, bands at 9 k-points, spin-polarised): 40 s to 2.7 min each on 16 vCPUs.", "PBEsol+U single point, 2 runs (9 atoms, 8 k-points, spin-polarised): 5 to 8 s each on 4 vCPUs (AMD EPYC).", "PBEsol+U search for the lowest filling of the orbitals (9 atoms, 8 k-points, spin-polarised, light settings): 47 s on 4 vCPUs (AMD EPYC).", "HSE06 single point with band energies, 2 runs (9 atoms, 64 k-points, spin-polarised): 28 min (bands at 9 k-points) and 79 min (bands at 8 k-points) on 32 vCPUs (Intel Xeon).", "Together these used 58 vCPU-hours."]}}